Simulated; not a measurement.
{"formula": "USeS", "space_group": "Pnma", "property": "electric field gradients and quadrupole couplings", "method": {"name": "r²SCAN", "program": "dft", "known_error": "In our tests on 74 crystals, none a known magnet or with a U, 83 quadrupole couplings lay typically 10% from the measured ones, but small ones can be far off, and in four salts with nearly degenerate d orbitals Fe's Mössbauer splittings were mostly 1.6 to 3 times too large."}, "notes": ["The gradients are for atoms at rest. Vzz is the tensor's principal value of largest size. A coupling is the size of eQVzz/h, for the isotope's tabulated quadrupole moment Q (Stone, IAEA, INDC(NDS)-0833, 2021).", "Spin–orbit coupling is left out, which can move the gradients at and beside U. In our tests it moved some heavy elements' by next to nothing, and Bi's in Bi₂Se₃ by over half.", "The gradients are those of the magnetic state, whose order, uneven filling of the orbitals or slight distortion can give a site a gradient or an asymmetry that the structure's symmetry forbids. Where it makes a site's atoms differ, the largest is given. An NQR line leaves out the hyperfine field of that order, which would split it.", "The remaining notes are on the crystal's structure and ground state.", "A partly filled 5f shell has several states in r²SCAN, and a calculation can end in one that is up to 0.1 eV per atom above the lowest, with another gap and another ranking of the magnetic orders.", "The ground state's moments on uranium are the spins alone, without the orbital moments that spin–orbit coupling brings. The real moments on uranium, and their order, may be quite different, or they may vanish.", "r²SCAN puts the filled 5f levels of uranium too high and the empty ones too low, which can close a gap, and then makes its magnetic order unreliable.", "r²SCAN can give a metal moments that are too large, or that the real one lacks, and can choose the wrong order."], "caution": "Some of these results are doubtful; see the notes after them.", "structure": {"cell": {"a": 7.383, "b": 4.183, "c": 8.667}, "sites": [["U", "4c", 0.2309, 0.25, 0.1245], ["Se", "4c", 0.4698, 0.25, 0.835], ["S", "4c", 0.3563, 0.25, 0.432]], "relaxed_in": "r²SCAN", "starting_structure": "a calculated one from the Materials Project"}, "values": {"sites": {"U": {"Vzz_1e21_V_per_m2": null}, "Se": {"Vzz_1e21_V_per_m2": -6.0, "asymmetry": 0.26}, "S": {"Vzz_1e21_V_per_m2": 1.08, "asymmetry": 0.09, "Vzz_axis": "at 49° to its shortest bond (to U)", "isotope": "33S", "quadrupole_coupling_size_MHz": 1.81, "highest_NQR_line_MHz": 0.907}}}, "ground_state": {"method": "r²SCAN", "program": "dft", "energy_above_hull_meV_per_atom": 0, "magnetic_order": "ferromagnetic", "kind_of_order_is_decided_in_this_method": false}, "notes_on_the_results": {"notes": ["In 10²¹ V/m², Vzz comes out as −14.1 (asymmetry 0.45) at U. That isn't given as a value, since the f shell may be partly filled, and this calculation can't be relied on for which of its orbitals are filled.", "Among the atoms of S, Vzz lies along 2 different directions.", "By Löwdin's projections, S's p orbital along the axis of Vzz holds 1.48 electrons, and the two across it 1.50 each on average. These counts move charge from anions to cations, so they compare only between sites with like neighbours, and to about 0.03 electron. In our tests an imbalance of under 0.2 electron followed the gradient poorly.", "At Se, a coarser mesh of k-points may change the gradient by up to a quarter, or by 0.04 × 10²¹ V/m² where it is small.", "The remaining notes are on the crystal's structure and ground state.", "Learned potentials relaxed some other structures of this formula and put them higher, and DFT didn't calculate them, so one may still be lower.", "The magnetic order is undecided, since the lowest states are too close to rank with confidence.", "The gap depends on the order: in r²SCAN and on the same k-points, another state, with opposed spins and no net moment, has a gap of 0.21 eV.", "The ground state's bands, in r²SCAN, touch or overlap only slightly, and that functional can close a real gap.", "Spin–orbit coupling takes the ground state's density of states at the Fermi level from 0.02 to 0.06 per eV per atom."]}, "run_times": {"this_property": ["r²SCAN single point with electric field gradients, 2 runs (12 atoms, spin-polarised): 72 s (320 k-points) and 2.2 min (720 k-points) on 16 vCPUs (AMD EPYC).", "r²SCAN single point (12 atoms, 360 k-points, spin-polarised): 1.7 min on 16 vCPUs (AMD EPYC).", "Together these used 82 vCPU-minutes."]}}